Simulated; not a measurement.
{"formula": "LiScPtSi", "space_group": "F-43m", "property": "effective masses", "method": {"name": "r²SCAN without spin–orbit coupling or phonons, as the bare bands' conductivity masses, averaged over each edge's carriers at 300 K", "program": "The DFT code and BoltzTraP2 26.3.1", "known_error": "In our tests against HSE06 with spin–orbit coupling, r²SCAN's mean masses were 8% off for the electrons of 12 semiconductors and 13% off for the holes of nine, which were mostly too light."}, "notes": ["The distance to the next band is the least at one k-point, among the states within 0.1 eV of the edge.", "Coordinates of k are in the reciprocal axes of the conventional cell.", "The remaining notes are on the crystal's structure and ground state.", "In an intermetallic compound, boride, carbide or silicide of a transition metal, the gap in r²SCAN can be too wide as well as too narrow."], "structure": {"cell": {"a": 6.177}, "sites": [["Li", "4a", 0, 0, 0], ["Sc", "4c", 0.25, 0.25, 0.25], ["Pt", "4b", 0.5, 0.5, 0.5], ["Si", "4d", 0.75, 0.75, 0.75]], "relaxed_in": "r²SCAN", "starting_structure": "a calculated one from the Open Quantum Materials Database"}, "values": {"electron_mass_mₑ": 1.5, "electron_density_of_states_mass_mₑ": 7.2, "effective_density_of_conduction_states_at_300_K_per_cm3": 4.9e+20, "conduction_bottom_at": "near k = (0.5, 0, 0)", "distance_to_the_next_conduction_band_eV": 0.57, "hole_mass_mₑ": 0.36, "hole_density_of_states_mass_mₑ": 2.2, "effective_density_of_valence_states_at_300_K_per_cm3": 8.3e+19, "valence_top_at": "near k = (0.26, 0.26, 0)", "distance_to_the_next_valence_band_eV": 0.46}, "ground_state": {"method": "r²SCAN", "program": "dft", "energy_above_hull_meV_per_atom": 0, "magnetic_order": "none"}, "run_times": {"this_property": ["r²SCAN single point with band energies, 7 runs (4 atoms, 6×6×6 k-mesh): from 4 s (bands at 2 k-points) to 10 s (bands at 320 k-points) on 4 vCPUs (Intel Xeon), summing to 50 s.", "BoltzTraP2, band interpolation and Boltzmann transport (4 atoms, 4 bands, 708 irreducible k-points): 58 s on 4 vCPUs (AMD EPYC).", "Together these used 7.2 vCPU-minutes."]}}